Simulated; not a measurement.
{"formula": "DyV6Sn6", "space_group": "P6/mmm", "property": "Mössbauer parameters", "of": {"nucleus": "119Sn"}, "method": {"name": "r²SCAN", "program": "our DFT code", "known_error": "In our tests its isomer shifts missed 27 measured ones by 0.12 mm/s on average, and its splittings were typically a quarter off, and too large for tin(II)."}, "notes": ["The parameters are for atoms at rest. Velocities are for the γ ray of 23.87 keV. The splitting has the sign of eQVzz, for the excited level's tabulated quadrupole moment Q of −132 mb (Stone, IAEA, INDC(NDS)-0833, 2021). A site's number counts its element's sites in the structure's order.", "The isomer shift is against CaSnO₃ or SnO₂, from the density at the nucleus by a straight line that is fitted to the measured shifts of 27 sites. How well it ranks similar crystals hasn't been tested. Any hyperfine field from the 4f moments of Dy is left out.", "Spin–orbit coupling is left out, which can move the gradients at and beside Sn. In our tests it moved some heavy elements' by next to nothing, and Bi's in Bi₂Se₃ by over half.", "The remaining notes are on the crystal's structure and ground state.", "Dy is calculated as trivalent, with its 4f electrons held in the core, so their moment and levels are left out. Its PAW file is pslibrary's, regenerated with an added f projector that was set by agreement with VASP.", "r²SCAN puts grey tin, the reference for Sn, about 0.1 eV per atom too far below white tin, the metal (against the real difference in Mehl et al., arXiv:2010.07168). So a metal's formation energy can be about 0.1 eV too high for each Sn atom, as our fit to measured intermetallics also finds, with a wide scatter. That changes its energy above the hull only where elemental Sn is a competing phase.", "The ground state's values with spin–orbit coupling are our DFT code's without it, plus the changes that VASP finds in r²SCAN, since our DFT code can't add it with our PAW files that hold 4f electrons in the core."], "values": {"sites": {"Sn1": {"isomer_shift_mm_per_s": 1.7, "quadrupole_splitting_mm_per_s": 1.55, "Vzz_1e21_V_per_m2": -18.7, "asymmetry": 0, "Vzz_axis": "along c"}, "Sn2": {"isomer_shift_mm_per_s": 1.91, "quadrupole_splitting_mm_per_s": 2.15, "Vzz_1e21_V_per_m2": -25.9, "asymmetry": 0, "Vzz_axis": "along c"}, "Sn3": {"isomer_shift_mm_per_s": 1.75, "quadrupole_splitting_mm_per_s": -1.05, "Vzz_1e21_V_per_m2": 12.6, "asymmetry": 0, "Vzz_axis": "along c (along its bonds to Dy and Sn)"}}, "mean_isomer_shift_mm_per_s": 1.79}, "structure": {"cell": {"a": 5.473, "c": 9.216}, "sites": [["Dy", "1a", 0, 0, 0], ["V", "6i", 0.5, 0, 0.2485], ["Sn", "2c", "1/3", "2/3", 0], ["Sn", "2d", "1/3", "2/3", 0.5], ["Sn", "2e", 0, 0, 0.3292]], "relaxed_in": "r²SCAN", "starting_structure": "a calculated one from the Open Quantum Materials Database"}, "ground_state": {"method": "r²SCAN", "program": "our DFT code", "energy_above_hull_meV_per_atom": 5, "magnetic_order_without_4f_moments": "none"}, "notes_on_the_results": {"notes": ["By Löwdin's projections, Sn1's valence shell holds 1.33 s and 3.09 p electrons, of which the p orbital along the axis of Vzz holds 1.16 electrons, and the two across it 0.96 each on average; Sn2's valence shell holds 1.44 s and 2.84 p electrons, of which the p orbital along the axis of Vzz holds 1.16 electrons, and the two across it 0.84 each on average; Sn3's valence shell holds 1.41 s and 3.02 p electrons, of which the p orbital along the axis of Vzz holds 0.91 electrons, and the two across it 1.05 each on average. These counts move charge from anions to cations, so they compare only between sites with like neighbours, and to about 0.03 electron. In our tests such counts followed large changes of a gradient, but not always those of about 10%. In a few test crystals an s electron was worth about +3.6 mm/s of shift, and a p electron −0.4."]}, "run_times": {"this_property": ["Our DFT code, r²SCAN single point with electric field gradients (13 atoms, 1,008 k-points): 11 s on 16 vCPUs (AMD EPYC).", "Our DFT code, r²SCAN single point with electric field gradients (13 atoms, 486 k-points): 24 s on 4 vCPUs (AMD EPYC).", "Our DFT code, r²SCAN single point (13 atoms, 486 k-points): 34 s on 4 vCPUs (AMD EPYC).", "Together these used 6.8 vCPU-minutes."]}}